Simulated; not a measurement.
{"formula": "CrMnSi2", "space_group": "P2_1", "property": "plasma frequency and Fermi velocity", "method": {"name": "r²SCAN", "program": "The DFT code and BoltzTraP2 26.3.1", "known_error": "In our tests on 28 metals, its plasma frequencies missed the measured ones by 13% in the median and were mostly too high, most of all in the magnets Fe and FeSn, at 1.7 and 2.6 times the measured."}, "notes": ["BoltzTraP2 interpolated the bands from 562 irreducible k-points. The sums over the Fermi surface are at 300 K, without spin–orbit coupling. The plasma frequency is Drude's, unscreened. All electrons are taken to have one mean free path λ, which isn't calculated. Correlations that make electrons heavier are left out.", "These are the figures of the magnetic order that is given, and can change much with that order.", "The remaining notes are on the crystal's structure and ground state.", "r²SCAN puts the magnetic metals Cr, Fe and Co too low in energy beside many of their compounds, so one that has been made can seem unstable, most of all where that element is among its competing phases.", "r²SCAN can give a metal moments that are too large, or that the real one lacks, and can choose the wrong order."], "values": {"plasma_frequency_eV": 2.5, "rms_fermi_velocity_1e5_m_per_s": 3.85, "resistivity_times_mean_free_path_1e-16_ohm_m2": 31.5, "lowest_plasma_frequency_eV": 2.41, "highest_plasma_frequency_eV": 2.57, "resistivity_times_mean_free_path_along_best_axis_1e-16_ohm_m2": 29.9, "resistivity_times_mean_free_path_along_worst_axis_1e-16_ohm_m2": 33.7, "spin_polarisation_of_current_percent": -99}, "structure": {"cell": {"a": 4.563, "b": 4.567, "c": 4.565, "beta": 90.22}, "sites": [["Cr", "2a", 0.1392, 0, 0.1136], ["Mn", "2a", 0.3647, 0.726, 0.6123], ["Si", "2a", 0.1547, 0.2063, 0.5956], ["Si", "2a", 0.3436, 0.5167, 0.0941]], "relaxed_in": "r²SCAN", "starting_structure": "a calculated one from the Materials Project"}, "ground_state": {"method": "r²SCAN", "program": "dft", "energy_above_hull_meV_per_atom": 42, "magnetic_order": "ferromagnetic"}, "notes_on_the_results": {"notes": ["The plasma frequency is 2.57 eV along b, 2.53 at 3° from [101] and 2.41 at 3° from [10−1], with a root mean square of 2.50.", "The resistivity times λ is 29.9 × 10⁻¹⁶ Ω m² along b, 31.2 along [101] and 33.7 along [10−1], with a harmonic mean of 31.5.", "The mean plasma frequency is 0.16 eV for the majority spin and 2.50 eV for the minority spin, which add in squares. In these sums the two spins have 0.01 and 0.18 states per eV and atom, with root-mean-square velocities of 0.95 and 3.97 × 10⁵ m/s. With one relaxation time, the current's spin polarisation is 99%, in favour of the minority spin."]}, "run_times": {"this_property": ["r²SCAN single point with band energies, 3 runs (8 atoms, 896 k-points, spin-polarised): from 23 s (bands at 200 k-points) to 38 s (bands at 562 k-points) on 16 vCPUs (AMD EPYC), summing to 88 s.", "BoltzTraP2, band interpolation and Boltzmann transport, 2 runs (8 atoms): 4 s (10 bands, 200 irreducible k-points) and 6 s (12 bands, 562 irreducible k-points) on 4 vCPUs (AMD EPYC).", "Together these used 24 vCPU-minutes."]}}